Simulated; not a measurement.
{"formula": "C14H9ClN2O2S", "space_group": "P-1", "property": "band gap", "method": {"name": "HSE06, without phonons or spin–orbit coupling, but for the values that name the coupling", "program": "dft", "known_error": ""}, "notes": ["HSE06's band edges were sought on its k-mesh, at points where the ground state's bands lie at or near their edges, and where its own levels pointed to a narrower gap. So a place that symmetry doesn't fix is usually taken from those bands, and is only rough.", "Coordinates of k are in the reciprocal axes of the conventional cell."], "values": {"band_gap_eV": 3.01, "gap_type": "direct", "valence_top_at": "near k = (0.27, −0.33, 0.62)", "conduction_bottom_at": "near k = (0.27, −0.33, 0.62)", "least_direct_gap_eV": 3.01, "band_gap_with_spin_orbit_eV": 3.01}, "structure": {"cell": {"a": 7.372, "b": 7.173, "c": 12.965, "alpha": 104.99, "beta": 91.11, "gamma": 112.71}, "sites": [["C", "2i", -0.0015, 0.2435, 0.3823], ["C", "2i", 0.0321, 0.7724, 0.7271], ["C", "2i", 0.0656, 0.7502, 0.4515], ["C", "2i", 0.0838, 0.7397, 0.259], ["C", "2i", 0.1235, 0.2468, 0.2125], ["C", "2i", 0.1746, 0.7621, 0.3593], ["C", "2i", 0.1928, 0.7556, 0.1733], ["C", "2i", 0.1879, 0.2745, 0.4278], ["C", "2i", 0.3093, 0.2808, 0.261], ["C", "2i", 0.3454, 0.2926, 0.3683], ["C", "2i", 0.376, 0.7999, 0.3703], ["C", "2i", 0.3933, 0.7868, 0.1811], ["C", "2i", 0.4798, 0.8104, 0.283], ["C", "2i", 0.4871, 0.215, 0.9102], ["H", "2i", 0.0715, 0.2894, 0.7545], ["H", "2i", 0.1028, 0.2386, 0.1282], ["H", "2i", 0.1758, 0.7956, 0.7634], ["H", "2i", 0.3487, 0.2229, 0.8858], ["H", "2i", 0.3654, 0.1634, 0.7072], ["H", "2i", 0.4317, 0.6491, 0.0207], ["H", "2i", 0.4488, 0.8199, 0.4482], ["H", "2i", 0.4896, 0.3133, 0.4024], ["H", "2i", 0.4528, 0.0753, 0.9377], ["O", "2i", 0.0947, 0.3472, 0.9413], ["O", "2i", 0.1851, 0.817, 0.0071], ["N", "2i", 0.0877, 0.74, 0.0726], ["N", "2i", 0.1398, 0.7683, 0.5473], ["S", "2i", 0.1844, 0.2869, 0.5621], ["Cl", "2i", 0.5035, 0.3132, 0.1843]], "relaxed_in": "r²SCAN+rVV10", "starting_structure": "a measured one from the Crystallography Open Database"}, "ground_state": {"method": "r²SCAN+rVV10", "program": "dft", "energy_above_hull_meV_per_atom": 365, "band_gap_eV": 2.24, "magnetic_order": "none"}, "notes_on_the_results": {"notes": ["The valence bands are as high at a point near k = (−0.32, 0.17, 0.44), to within 0.01 eV.", "The conduction bands are as low at the zone-boundary point k = (0.5, −0.5, 0.5), to within 0.01 eV.", "Spin–orbit coupling doesn't change the gap in r²SCAN on this structure, and so is taken not to change HSE06's.", "The remaining notes are on the crystal's structure and ground state.", "Its volume ends 7% smaller than in the measured structure from which it began. The calculation leaves out thermal and zero-point expansion."]}, "run_times": {"this_property": ["HSE06 single point with band energies (58 atoms, 18 k-points, bands at 8 k-points): 31 s on 32 vCPUs (Intel Xeon).", "r²SCAN single point, 2 runs (58 atoms): 9 s (18 k-points) and 22 s (80 k-points) on 16 vCPUs (Intel Xeon).", "r²SCAN single point with band energies, 3 runs (58 atoms, 18 k-points): from 15 s (bands at 39 k-points) to 41 s (bands at 96 k-points) on 16 vCPUs (Intel Xeon), summing to 71 s.", "r²SCAN+SOC single point with band energies (58 atoms, 18 k-points, with a search for the band edges over many further k-points): 42 s on 16 vCPUs (Intel Xeon).", "Together these used 55 vCPU-minutes.", "Of these, the runs added for a study of the band edges with spin–orbit coupling (methods run: r²SCAN, r²SCAN+SOC) used 38 vCPU-minutes.", "A calculation may also rest on runs that weren't added for it."]}}